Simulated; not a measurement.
{"formula": "Ba3Ag4Ge2", "space_group": "C2/m", "property": "optical response and colour of a metal", "method": {"name": "r²SCAN", "program": "dft", "known_error": "In our tests on 21 metals, its reflectance near 633 nm missed the measured one by 4 percentage points in the median, but by 19 to 28 in copper, TiN and AuAl₂, and in an earlier test by 38 in VN."}, "notes": ["The spectrum is that of independent particles, without local fields or spin–orbit coupling. The free electrons' damping isn't calculated, but taken as 0.1 eV. The transitions between bands are smeared by 0.1 eV, and their lifetimes, which would smooth peaks and dips, are left out.", "A reflectance is a flat surface's at normal incidence, and the colour is that of its mirror reflection in daylight. They and ε are means over polarisations. The film is free-standing and has that mean ε, and the sunlight is AM1.5G. The sphere is far smaller than the wavelength, and a value for a range is a mean over photon energy.", "r²SCAN puts the filled d bands of Ag too high, so any transitions from them begin too low, in a true metal by some tenths of an eV.", "The lowest plasmon is taken as the first energy at which ε₁ rises through zero with an ε₂ under 2, or under 5 if that zero is sharp. The strongest peak of energy loss can lie far higher."], "structure": {"cell": {"a": 12.311, "b": 4.678, "c": 9.31, "beta": 99.77}, "sites": [["Ba", "2a", 0, 0, 0], ["Ba", "4i", 0.3274, 0, 0.336], ["Ag", "4i", 0.0548, 0, 0.3784], ["Ag", "4i", 0.2839, 0, 0.9332], ["Ge", "4i", 0.3991, 0, 0.714]], "relaxed_in": "r²SCAN", "starting_structure": "a calculated one from the Alexandria database"}, "values": {"unscreened_plasma_energy_of_free_electrons_eV": 2.42, "least_unscreened_plasma_energy_over_polarisations_eV": 0.92, "polarisation_of_plasmon_and_onset": "in the direction in which the crystal conducts best", "lowest_plasmon_eV": 7.88, "interband_onset_eV": null, "reflectance_percent": {"450 nm": 32, "550 nm": 55, "633 nm": 60, "650 nm": 60}, "permittivity_at_633_nm": {"ε1": -6.4, "ε2": 14}, "interband_ε2": {"0.5 eV": 51, "0.75 eV": 31, "1 eV": 21, "1.25 eV": 14, "1.5 eV": 20, "2 eV": 13, "3 eV": 6.0, "5 eV": 4.8}, "plasmonic_quality_−ε1/ε2_at_633_nm": 0.47, "colour_CIELAB": {"L*": 78, "a*": -2, "b*": 22, "C*": 22}, "sunlight_absorbed_by_an_opaque_piece_percent": 48, "daylight_through_a_10_nm_film_percent": 44, "width_of_hyperbolic_range_eV": 0.0, "absorption_of_a_small_sphere_in_water_um2_per_um3": {"400 to 700 nm": 30, "700 to 1350 nm": 5.9}, "mean_interband_ε2_from_800_to_2500_nm": 25}, "ground_state": {"method": "r²SCAN", "program": "dft", "energy_above_hull_meV_per_atom": 47, "magnetic_order": "none"}, "notes_on_the_results": {"notes": ["The free electrons' plasma energy is 2.42 eV (2.9 at 27° from c, 2.9 along b and 0.9 at 37° from a). The plasmon is given for light polarised in the direction in which the crystal conducts best. That polarisation's ε₁ first rises through zero at 3.39 eV, but with an ε₂ of 4.8 that is too damped to count as a plasmon. With such a loss a zero counts only if its width is under a fifth of its energy, and this one's width is 2.81 eV. The lowest zero that is sharp, or has little loss, is the plasmon at 7.88 eV.", "Up to 8 eV, the mean ε₂ of the transitions between bands has local peaks of 20 at 1.6 eV and 6.5 at 3.7 eV. For light polarised in the direction in which the crystal conducts best, the ε₂ of the transitions between bands is already over 1 at 0.3 eV, the lowest energy that is looked at, so no onset is given. A clear window, in which it stays under 1 just above the plasmon, is looked for only where the plasmon lies under 5 eV.", "At 633 nm, by axis, ε is −9.9 + 13i along b, −7.5 + 12i at 34° from c and −1.9 + 16i at 44° from a. Depending on the polarisation, the reflectance runs from 53 to 66%, a contrast of 13 points.", "Between 0.5 and 5 eV, a small sphere of it in water absorbs with its most prominent peak at 2.56 eV, where its cross-section for each volume is 45 μm² per μm³ and ε is −2.6 + 4.7i for the polarisation that absorbs most. By 5 eV that cross-section has risen further, to 75. The sphere's plasmon needs ε₁ near −3.5 and a small ε₂.", "From 2.43 eV to 5.26 eV, ε₁ is negative for one polarisation and positive for another, and that is the widest of several such stretches. But to count as hyperbolic it has to be larger in size than ε₂ in both, and no such range is 0.05 eV wide. Within that stretch it comes nearest at 2.65 eV, where ε is −2.3 + 5.0i at 36° from c and 2.4 + 5.1i at 46° from a."]}, "run_times": {"this_property": ["r²SCAN single point with independent-particle optics (9 atoms, 240 k-points, 155 bands, k·p interpolation between the k-points): 3.0 min on 4 vCPUs (AMD EPYC)."]}}